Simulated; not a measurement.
{"series": "GaN with 8 Ca on cation sites and 8 X on cation sites, in a cell of 48 formula units, stress-free", "what_changes": "the element X", "about": "These values are gathered from the members' own records, and the series may have further members that aren't given here. A pair of members is compared in the methods that have both. The methods disagree on it if two put it in opposite orders, each by more than any stated margin, and it's otherwise too close to tell if one is within that margin. Signs are counted likewise. A percentage is null where the mean size is within the margin. Agreement between methods doesn't show that they're right.", "quantities": [{"quantity": "the rock salt phase's energy over the wurtzite phase's, in meV per formula unit", "methods_and_checks": ["DFT, from structures that the learned potential PET-MAD proposed. Each semilocal functional has its own relaxations, and any other method is a single point on those of r²SCAN+rVV10. Rock salt's cations are always quasi-random. The nearest checks against measurements follow, for r²SCAN+rVV10. The dopant's share past which rock salt is lower than wurtzite, against where it first appears in films: 33% off on 4 values (mark 25%). This missed our marks. It's 49% against 35 to 40% in AlScN, 37% against 58% in ZnMgO, and 19% against 30% in AlCrN."], "members": [{"member": "Ti", "note": "No value, as the rock salt phase distorted past our own limit of 0.40 Å rms."}, {"member": "Zr", "note": "Its own record lists a doubt. In r²SCAN, the rock salt phase distorted past our own limit of 0.40 Å rms.", "r²SCAN+rVV10": 367.3, "PBEsol": 342.4, "LDA": 342.0, "HSE06": 417.2}, {"member": "Hf", "note": "Its own record lists a doubt. In r²SCAN, the rock salt phase distorted past our own limit of 0.40 Å rms.", "r²SCAN+rVV10": 352.8, "PBEsol": 334.1, "LDA": 335.3, "HSE06": 395.6}, {"member": "Si", "note": "No value, as the rock salt phase distorted past our own limit of 0.40 Å rms."}, {"member": "Ge", "note": "No value, as the rock salt phase distorted past our own limit of 0.40 Å rms."}, {"member": "Sn", "note": "Its own record lists a doubt. In r²SCAN, the rock salt phase distorted past our own limit of 0.40 Å rms.", "r²SCAN+rVV10": 453.3, "PBEsol": 430.5, "LDA": 435.5, "HSE06": 515.1}], "agreement": {"margin": 2.0, "all methods": {"on_each_member's_sign": {"agree": 3, "disagree": 0}, "on_each_pair's_order": {"agree": 3, "disagree": 0}}, "PBEsol against r²SCAN+rVV10": {"on_each_member's_sign": {"agree": 3, "disagree": 0}, "on_each_pair's_order": {"agree": 3, "disagree": 0}, "mean_difference": -22.1, "mean_absolute_difference_as_percent_of_the_mean_size": 5.7, "mean_absolute_difference_in_changes_between_members_as_percent_of_their_mean_size": 6.2}, "LDA against r²SCAN+rVV10": {"on_each_member's_sign": {"agree": 3, "disagree": 0}, "on_each_pair's_order": {"agree": 3, "disagree": 0}, "mean_difference": -20.2, "mean_absolute_difference_as_percent_of_the_mean_size": 5.2, "mean_absolute_difference_in_changes_between_members_as_percent_of_their_mean_size": 7.8}, "HSE06 against r²SCAN+rVV10": {"on_each_member's_sign": {"agree": 3, "disagree": 0}, "on_each_pair's_order": {"agree": 3, "disagree": 0}, "mean_difference": 51.5, "mean_absolute_difference_as_percent_of_the_mean_size": 13.2, "mean_absolute_difference_in_changes_between_members_as_percent_of_their_mean_size": 18.9}}}, {"quantity": "the wurtzite phase's gap, in eV", "methods_and_checks": ["DFT, from structures that the learned potential PET-MAD proposed. Each semilocal functional has its own relaxations, and any other method is a single point on those of r²SCAN+rVV10. The gap counts a defect's level. The nearest checks against measurements follow. The HSE06 gap, against AlScN, AlBN, AlYN and ZnMgO films: 12% off on 13 values (mark 10%); the changes are 39% off; 7 of 8 go the right way. This missed our marks."], "members": [{"member": "Ti", "r²SCAN+rVV10": 1.74, "r²SCAN": 1.74, "PBEsol": 1.47, "LDA": 1.43, "HSE06": 2.61}, {"member": "Zr", "r²SCAN+rVV10": 1.7, "r²SCAN": 1.71, "PBEsol": 1.32, "LDA": 1.46, "HSE06": 2.49}, {"member": "Hf", "r²SCAN+rVV10": 1.67, "r²SCAN": 1.67, "PBEsol": 1.27, "LDA": 1.44, "HSE06": 2.46}, {"member": "Si", "r²SCAN+rVV10": 1.79, "r²SCAN": 1.78, "PBEsol": 1.37, "LDA": 1.58, "HSE06": 2.65}, {"member": "Ge", "r²SCAN+rVV10": 1.3, "r²SCAN": 1.29, "PBEsol": 0.92, "LDA": 1.1, "HSE06": 2.16}, {"member": "Sn", "r²SCAN+rVV10": 0.78, "r²SCAN": 0.78, "PBEsol": 0.44, "LDA": 0.57, "HSE06": 1.57}], "agreement": {"margin": 0.03, "all methods": {"on_each_member's_sign": {"agree": 6, "disagree": 0}, "on_each_pair's_order": {"agree": 11, "disagree": 1, "too_close_to_tell": 3}}, "r²SCAN against r²SCAN+rVV10": {"on_each_member's_sign": {"agree": 6, "disagree": 0}, "on_each_pair's_order": {"agree": 13, "disagree": 0, "too_close_to_tell": 2}, "mean_difference": -0.00167, "mean_absolute_difference_as_percent_of_the_mean_size": 0.3, "mean_absolute_difference_in_changes_between_members_as_percent_of_their_mean_size": 2.0}, "PBEsol against r²SCAN+rVV10": {"on_each_member's_sign": {"agree": 6, "disagree": 0}, "on_each_pair's_order": {"agree": 13, "disagree": 1, "too_close_to_tell": 1}, "mean_difference": -0.365, "mean_absolute_difference_as_percent_of_the_mean_size": 24.4, "mean_absolute_difference_in_changes_between_members_as_percent_of_their_mean_size": 14.5}, "LDA against r²SCAN+rVV10": {"on_each_member's_sign": {"agree": 6, "disagree": 0}, "on_each_pair's_order": {"agree": 12, "disagree": 0, "too_close_to_tell": 3}, "mean_difference": -0.233, "mean_absolute_difference_as_percent_of_the_mean_size": 15.6, "mean_absolute_difference_in_changes_between_members_as_percent_of_their_mean_size": 10.3}, "HSE06 against r²SCAN+rVV10": {"on_each_member's_sign": {"agree": 6, "disagree": 0}, "on_each_pair's_order": {"agree": 14, "disagree": 0, "too_close_to_tell": 1}, "mean_difference": 0.827, "mean_absolute_difference_as_percent_of_the_mean_size": 55.2, "mean_absolute_difference_in_changes_between_members_as_percent_of_their_mean_size": 10.6}}}, {"quantity": "the barrier to uniform reversal by the layered hexagonal structure, in meV per formula unit", "methods_and_checks": ["DFT, from structures that the learned potential PET-MAD proposed. Each semilocal functional has its own relaxations, and any other method is a single point on those of r²SCAN+rVV10. A barrier is its top over the starting state, so it leaves out the larger climb from any lower structure on the way. Barriers have no measured values. The nearest checks against measurements follow, for r²SCAN+rVV10. The steepest slope of a uniform reversal's energy against its polarisation, in stress-free cells, against alloy films' coercive fields: 4.0 times as large on 9 values (mark 50%). This missed our marks. In clamped AlScN it's 6 times. Films switch by nuclei and moving walls. That slope's relative changes, against those of coercive fields: the changes are 39% off; 12 of 14 go the right way. This met our marks."], "members": [{"member": "Ti", "r²SCAN+rVV10": 270.3, "r²SCAN": 281.5, "PBEsol": 246.2, "LDA": 246.2, "HSE06": 284.6}, {"member": "Zr", "r²SCAN+rVV10": 235.6, "r²SCAN": 245.9, "PBEsol": 213.1, "LDA": 213.8, "HSE06": 244.5}, {"member": "Hf", "r²SCAN+rVV10": 238.1, "r²SCAN": 249.2, "PBEsol": 217.1, "LDA": 218.4, "HSE06": 247.4}, {"member": "Si", "r²SCAN+rVV10": 415.7, "r²SCAN": 419.4, "PBEsol": 379.3, "LDA": 388.2, "HSE06": 420.6}, {"member": "Ge", "r²SCAN+rVV10": 392.3, "r²SCAN": 402.3, "PBEsol": 359.4, "LDA": 366.5, "HSE06": 405.6}, {"member": "Sn", "r²SCAN+rVV10": 316.0, "r²SCAN": 325.8, "PBEsol": 295.5, "LDA": 301.0, "HSE06": 330.8}], "agreement": {"margin": 2.0, "all methods": {"on_each_member's_sign": {"agree": 6, "disagree": 0}, "on_each_pair's_order": {"agree": 15, "disagree": 0}}, "r²SCAN against r²SCAN+rVV10": {"on_each_member's_sign": {"agree": 6, "disagree": 0}, "on_each_pair's_order": {"agree": 15, "disagree": 0}, "mean_difference": 9.35, "mean_absolute_difference_as_percent_of_the_mean_size": 3.0, "mean_absolute_difference_in_changes_between_members_as_percent_of_their_mean_size": 3.0}, "PBEsol against r²SCAN+rVV10": {"on_each_member's_sign": {"agree": 6, "disagree": 0}, "on_each_pair's_order": {"agree": 15, "disagree": 0}, "mean_difference": -26.2, "mean_absolute_difference_as_percent_of_the_mean_size": 8.4, "mean_absolute_difference_in_changes_between_members_as_percent_of_their_mean_size": 8.3}, "LDA against r²SCAN+rVV10": {"on_each_member's_sign": {"agree": 6, "disagree": 0}, "on_each_pair's_order": {"agree": 15, "disagree": 0}, "mean_difference": -22.3, "mean_absolute_difference_as_percent_of_the_mean_size": 7.2, "mean_absolute_difference_in_changes_between_members_as_percent_of_their_mean_size": 5.9}, "HSE06 against r²SCAN+rVV10": {"on_each_member's_sign": {"agree": 6, "disagree": 0}, "on_each_pair's_order": {"agree": 15, "disagree": 0}, "mean_difference": 10.9, "mean_absolute_difference_as_percent_of_the_mean_size": 3.5, "mean_absolute_difference_in_changes_between_members_as_percent_of_their_mean_size": 4.9}}}, {"quantity": "the barrier on the lowest free path found, in meV per formula unit", "methods_and_checks": ["DFT, from structures that the learned potential PET-MAD proposed. Each semilocal functional has its own relaxations, and any other method is a single point on those of r²SCAN+rVV10. A barrier is its top over the starting state, so it leaves out the larger climb from any lower structure on the way. On a free path the rows of atoms needn't reverse in step, so its barrier depends on the cell's size. The main method is r²SCAN+rVV10. The other methods have only the saddle that is highest in the main one. Barriers have no measured values. The nearest checks against measurements follow, for r²SCAN+rVV10. The steepest slope of a uniform reversal's energy against its polarisation, in stress-free cells, against alloy films' coercive fields: 4.0 times as large on 9 values (mark 50%). This missed our marks. In clamped AlScN it's 6 times. Films switch by nuclei and moving walls. That slope's relative changes, against those of coercive fields: the changes are 39% off; 12 of 14 go the right way. This met our marks."], "members": [{"member": "Ti", "r²SCAN+rVV10": 71.4, "r²SCAN": 68.8, "PBEsol": 65.6, "LDA": 69.7, "HSE06": 67.2}, {"member": "Zr", "r²SCAN+rVV10": 65.5, "r²SCAN": 61.0, "PBEsol": 62.9, "LDA": 67.6, "HSE06": 58.9}, {"member": "Hf", "r²SCAN+rVV10": 73.0, "r²SCAN": 66.5, "PBEsol": 69.5, "LDA": 76.7, "HSE06": 62.5}, {"member": "Si", "r²SCAN+rVV10": 87.4, "r²SCAN": 83.9, "PBEsol": 80.9, "LDA": 85.1, "HSE06": 82.6}, {"member": "Ge", "r²SCAN+rVV10": 80.6, "r²SCAN": 77.0, "PBEsol": 75.0, "LDA": 79.5, "HSE06": 75.9}, {"member": "Sn", "r²SCAN+rVV10": 80.5, "r²SCAN": 77.1, "PBEsol": 75.6, "LDA": 79.2, "HSE06": 75.6}], "agreement": {"margin": 2.0, "all methods": {"on_each_member's_sign": {"agree": 6, "disagree": 0}, "on_each_pair's_order": {"agree": 13, "disagree": 1, "too_close_to_tell": 1}}, "r²SCAN against r²SCAN+rVV10": {"on_each_member's_sign": {"agree": 6, "disagree": 0}, "on_each_pair's_order": {"agree": 13, "disagree": 0, "too_close_to_tell": 2}, "mean_difference": -4.02, "mean_absolute_difference_as_percent_of_the_mean_size": 5.3, "mean_absolute_difference_in_changes_between_members_as_percent_of_their_mean_size": 15.8}, "PBEsol against r²SCAN+rVV10": {"on_each_member's_sign": {"agree": 6, "disagree": 0}, "on_each_pair's_order": {"agree": 13, "disagree": 0, "too_close_to_tell": 2}, "mean_difference": -4.82, "mean_absolute_difference_as_percent_of_the_mean_size": 6.3, "mean_absolute_difference_in_changes_between_members_as_percent_of_their_mean_size": 18.7}, "LDA against r²SCAN+rVV10": {"on_each_member's_sign": {"agree": 6, "disagree": 0}, "on_each_pair's_order": {"agree": 13, "disagree": 0, "too_close_to_tell": 2}, "mean_difference": -0.1, "mean_absolute_difference_as_percent_of_the_mean_size": 2.7, "mean_absolute_difference_in_changes_between_members_as_percent_of_their_mean_size": 28.8}, "HSE06 against r²SCAN+rVV10": {"on_each_member's_sign": {"agree": 6, "disagree": 0}, "on_each_pair's_order": {"agree": 13, "disagree": 0, "too_close_to_tell": 2}, "mean_difference": -5.95, "mean_absolute_difference_as_percent_of_the_mean_size": 7.8, "mean_absolute_difference_in_changes_between_members_as_percent_of_their_mean_size": 25.8}}}, {"quantity": "the polarisation that reverses by the layered hexagonal structure, in μC/cm²", "methods_and_checks": ["DFT, from structures that the learned potential PET-MAD proposed. Each semilocal functional has its own relaxations, and any other method is a single point on those of r²SCAN+rVV10. The nearest checks against measurements follow, for r²SCAN+rVV10. The polarisation, against the remanent one of AlScN, AlBN, AlYN, AlGdN, GaScN and ZnMgO films: 7% off on 15 values (mark 10%); the changes are 37% off; 6 of 6 go the right way. This met our marks."], "members": [{"member": "Ti", "r²SCAN+rVV10": 120.6, "r²SCAN": 120.2, "PBEsol": 120.5, "LDA": 122.6}, {"member": "Zr", "r²SCAN+rVV10": 113.0, "r²SCAN": 112.9, "PBEsol": 113.2, "LDA": 114.7}, {"member": "Hf", "r²SCAN+rVV10": 114.4, "r²SCAN": 114.2, "PBEsol": 114.5, "LDA": 116.4}, {"member": "Si", "r²SCAN+rVV10": 127.5, "r²SCAN": 126.8, "PBEsol": 127.2, "LDA": 129.7}, {"member": "Ge", "r²SCAN+rVV10": 125.4, "r²SCAN": 124.7, "PBEsol": 125.1, "LDA": 127.6}, {"member": "Sn", "r²SCAN+rVV10": 119.7, "r²SCAN": 119.1, "PBEsol": 119.5, "LDA": 121.9}], "agreement": {"margin": 0.3, "all methods": {"on_each_member's_sign": {"agree": 6, "disagree": 0}, "on_each_pair's_order": {"agree": 15, "disagree": 0}}, "r²SCAN against r²SCAN+rVV10": {"on_each_member's_sign": {"agree": 6, "disagree": 0}, "on_each_pair's_order": {"agree": 15, "disagree": 0}, "mean_difference": -0.45, "mean_absolute_difference_as_percent_of_the_mean_size": 0.4, "mean_absolute_difference_in_changes_between_members_as_percent_of_their_mean_size": 4.4}, "PBEsol against r²SCAN+rVV10": {"on_each_member's_sign": {"agree": 6, "disagree": 0}, "on_each_pair's_order": {"agree": 15, "disagree": 0}, "mean_difference": -0.1, "mean_absolute_difference_as_percent_of_the_mean_size": 0.2, "mean_absolute_difference_in_changes_between_members_as_percent_of_their_mean_size": 3.6}, "LDA against r²SCAN+rVV10": {"on_each_member's_sign": {"agree": 6, "disagree": 0}, "on_each_pair's_order": {"agree": 15, "disagree": 0}, "mean_difference": 2.05, "mean_absolute_difference_as_percent_of_the_mean_size": 1.7, "mean_absolute_difference_in_changes_between_members_as_percent_of_their_mean_size": 3.1}}}]}